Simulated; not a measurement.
{"formula": "C18H18Br2N2", "space_group": "P2_1/c", "property": "refractive index and optical absorption", "method": {"name": "r²SCAN+rVV10 by independent particles, moved to HSE06's gap, without excitons, local fields, phonons or spin–orbit coupling", "program": "dft", "known_error": "In our tests on three crystals of molecules or rare-gas atoms the refractive index was 6 to 9% too high, partly because their relaxed cells are denser than the measured ones."}, "notes": ["Local fields, which are strong in a molecule or a molecular ion, would lower the index most along its bonds, and can halve the birefringence.", "The onsets rest on HSE06's gap, which is too narrow in such crystals, and leave out excitons, which lower a real edge and so take back much of that error, or reverse it. In our two tests, that gap lay 0.3 and 0.4 eV above the measured edge of absorption.", "Coordinates of k are in the reciprocal axes of the conventional cell.", "The remaining notes are on the crystal's structure and ground state.", "In a crystal of molecules, the gap in r²SCAN+rVV10 was typically 35 to 45% narrower than by G₀W₀ in our tests."], "structure": {"cell": {"a": 11.136, "b": 9.302, "c": 8.221, "beta": 98.41}, "sites": [["C", "4e", 0.0049, 0.1863, 0.4483], ["C", "4e", 0.0099, 0.0305, 0.2155], ["C", "4e", 0.0559, 0.6169, 0.1899], ["C", "4e", 0.1301, 0.1745, 0.4892], ["C", "4e", 0.1346, 0.0169, 0.2541], ["C", "4e", 0.1866, 0.638, 0.2363], ["C", "4e", 0.193, 0.0906, 0.3905], ["C", "4e", 0.3699, 0.6312, 0.4157], ["C", "4e", 0.433, 0.0105, 0.9675], ["H", "4e", 0.039, 0.0264, 0.8885], ["H", "4e", 0.0463, 0.7514, 0.9766], ["H", "4e", 0.1853, 0.5474, 0.6776], ["H", "4e", 0.1775, 0.2293, 0.596], ["H", "4e", 0.2353, 0.6827, 0.1406], ["H", "4e", 0.3879, 0.7073, 0.5184], ["H", "4e", 0.3868, 0.0607, 0.0617], ["H", "4e", 0.4076, 0.6782, 0.311], ["H", "4e", 0.4224, 0.0838, 0.862], ["N", "4e", 0.2401, 0.6097, 0.3803], ["Br", "4e", 0.3646, 0.0757, 0.4434]], "relaxed_in": "r²SCAN+rVV10", "starting_structure": "a measured one from the Crystallography Open Database"}, "values": {"refractive_index_at_long_wavelengths": 1.8, "electronic_permittivity": 3.23, "refractive_index_at_589_nm": 1.86, "refractive_index_at_589_nm_by_polarisation": {"along b": 1.64, "at 17° from c": 1.75, "at 26° from a": 2.14}, "birefringence_at_long_wavelengths": 0.42, "birefringence_at_589_nm": 0.498, "abbe_number": 18, "onset_of_direct_absorption_at_1_per_μm_eV": 4.23, "onset_above_band_gap_eV": 0.08, "onset_of_direct_absorption_at_10_per_μm_eV": 4.29, "direct_absorption_at_589_nm_per_μm": 0, "efficiency_of_an_ideal_solar_cell_0.5_μm_thick_by_direct_absorption_percent": 0.0}, "ground_state": {"method": "r²SCAN+rVV10", "program": "dft", "energy_above_hull_meV_per_atom": 255, "magnetic_order": "none"}, "notes_on_the_results": {"notes": ["Every transition is moved up by 0.77 eV, which makes the least direct gap 4.18 eV, as in HSE06. The band gap in HSE06 is 4.15 eV, and without phonons nothing is absorbed between the two.", "The transition across r²SCAN+rVV10's least direct gap, at the zone-boundary point k = (0.5, 0, 0), is forbidden or nearly so: its Kane energy 2|p|²/m is under 0.01 eV. The first transition at that point whose mean Kane energy is 1 eV or more lies 0.18 eV higher.", "Some polarisation reaches 1 per μm at 4.21 eV, and at 4.44 eV all of them do, a spread of 0.23 eV. The first polarisation lies perpendicular to the bc plane and the last along b, 90° apart.", "Up to 11 eV, the mean ε₂, smoothed by 0.1 eV, has 5 peaks, of which the lowest in energy and the most prominent are 7.7 at 4.5 eV, 2.8 at 5.4 eV, 2.3 at 6.2 eV and 2.3 at 8.8 eV."]}, "run_times": {"this_property": ["HSE06 single point with band energies (80 atoms, 8 k-points, bands at 4 k-points): 62 s on 32 vCPUs (Intel Xeon).", "r²SCAN+rVV10 single point with independent-particle optics (80 atoms, 24 k-points, 313 bands, k·p interpolation between the k-points): 96 s on 16 vCPUs (Intel Xeon).", "r²SCAN+rVV10 single point with independent-particle optics (80 atoms, 24 k-points, 1 k-point for the optics, 114 empty bands): 61 s on 16 vCPUs (Intel Xeon).", "Together these used 75 vCPU-minutes."]}}